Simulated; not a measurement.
{"formula": "SrZn4Ge3", "space_group": "P4/mmm", "property": "surface energy and work function", "of": {"face": "(0 0 1)", "termination": "half a plane of Sr, with Ge at 1.26 Å beneath it as cut"}, "method": {"name": "r²SCAN on a slab", "program": "dft", "known_error": "In our r²SCAN tests, work functions were 0.2 eV too low on average and up to 0.7 (37 faces of 16 crystals), and five elements' mean surface energies within 21% of measurement; compounds' are untested."}, "notes": ["The surface stress is rough: in our test on one face of a metal, it went from 0.8 to 1.9 N/m with the mesh and the thickness.", "The cut leaves half of one plane on each side, and a face that ends in a whole plane can have very different values.", "The cut breaks 20.5 Sr–Ge (3.37 Å), 20.5 Sr–Zn (3.38 Å) and 5.1 Ge–Ge (2.51 Å) bonds per nm², for the two new faces together.", "The slab is bare and stoichiometric. A learned potential (PET-OMat) chose its cut and starting positions, from which r²SCAN relaxed it. A reconstruction may have been missed, and no other thickness was tried."], "structure": {"cell": {"a": 4.419, "c": 7.885}, "sites": [["Sr", "1a", 0, 0, 0], ["Zn", "4i", 0, 0.5, 0.3239], ["Ge", "1b", 0, 0, 0.5], ["Ge", "2h", 0.5, 0.5, 0.1594]], "relaxed_in": "r²SCAN", "starting_structure": "a calculated one from the Alexandria database", "slab": {"atoms": 32, "thickness_A": 15.8, "surface_cell": {"a": 6.25, "b": 6.25, "gamma": 90.0}}}, "values": {"surface_energy_J_per_m2": 0.82, "work_function_eV": 2.91, "tensile_surface_stress_averaged_over_directions_N_per_m": 2.5, "outer_atoms_move_out_from_slab_middle_A": {"Sr": -0.23}}, "ground_state": {"method": "r²SCAN", "program": "dft", "energy_above_hull_meV_per_atom": 42, "magnetic_order": "none"}, "run_times": {"this_property": ["The learned potential PET-OMat, first guess at the structure, which DFT may not use (8 atoms): 7 s on 4 vCPUs (Intel Xeon).", "The learned potential PET-OMat, screening and relaxations of candidate slabs, 3 runs (at most 112 atoms): from 46 s (1 face) to 4.1 min (12 faces) on 16 vCPUs, summing to 7.2 min.", "r²SCAN relaxation in a fixed cell, 3 runs (cell with vacuum): from 21 s (32 atoms, 36 k-points, 4 steps) to 95 s (32 atoms, 36 k-points, 14 steps) on 16 vCPUs, summing to 3.5 min.", "r²SCAN single point, 3 runs: from 21 s (8 atoms, 1,365 k-points) to 3.0 min (32 atoms, 65 k-points, cell with vacuum) on 4 vCPUs, summing to 4.4 min.", "r²SCAN single point, 3 runs: from 11 s (16 atoms, 9×9×9 k-mesh) to 32 s (24 atoms, 91 k-points, cell with vacuum) on 16 vCPUs (AMD EPYC), summing to 66 s.", "Together these used 3.4 vCPU-hours.", "These runs were for 3 cuts of its faces together."]}}